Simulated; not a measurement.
{"formula": "BaAuGa", "space_group": "P2_13", "property": "relaxed structure and formation energy", "method": {"name": "r²SCAN", "program": "our DFT code", "known_error": "On alloys and other crystals with few anions or none in our tests, it missed measured formation enthalpies by 0.05 eV per atom and volumes by 1.5% on average."}, "notes": ["A learned potential took the relaxation's first steps, and DFT finished it. No distortion of lower symmetry was looked for, except any that an order of spins or orbitals brings, so the crystal may be unstable against one.", "The values with spin–orbit coupling rest on a further run, with no atom moved. All the others leave it out. In our tests on six compounds, our DFT code and VASP differed by 0.01 eV per atom on average in the coupling's effect on the formation energy.", "The hull is built from a list of measured and predicted phases of these elements, in the same method. Most of those were relaxed by a learned potential and then loosely by DFT, which in a few left the potential's cell as it was.", "In our tests the cohesive energies of 22 transition metals missed by 0.4 eV per atom on average, and a compound carries its elements' errors in proportion.", "The states at the Fermi level are averaged over about 0.1 eV.", "The formation energy is relative to bcc Ba, fcc Au and α-Ga."], "values": {"formation_energy_eV_per_atom": -0.738, "energy_above_hull_meV_per_atom": 0, "cohesive_energy_eV_per_atom": 3.5, "band_gap_eV": 0.0, "states_at_fermi_level_per_eV_per_atom": 0.23, "unenhanced_sommerfeld_coefficient_mJ_per_K2_per_mol_of_atoms": 0.54, "density_g_per_cm3": 7.93, "volume_Å3_per_atom": 28.21, "magnetic_order": "none", "formation_energy_with_spin_orbit_eV_per_atom": -0.756, "band_gap_with_spin_orbit_eV": 0.0, "states_at_fermi_level_with_spin_orbit_per_eV_per_atom": 0.23, "dimensions_of_bonding": 3, "is_polar": false, "nearest_neighbours_Å": {"Au–Ga": 2.52, "Ba–Au": 3.34}, "neighbours": {"Ba": "4 Au (1 at 3.34 and 3 at 3.51 Å), 7 Ga (3 at 3.60, 1 at 3.61 and 3 at 3.92 Å) and 6 Ba at 4.27 Å [3 more Au at 4.16 Å]", "Au": "3 Ga at 2.52 Å and 4 Ba (1 at 3.34 and 3 at 3.51 Å)", "Ga": "3 Au at 2.52 Å and 4 Ba (3 at 3.60 and 1 at 3.61 Å)"}, "lowest_mixture_of_other_formulas": [{"formula": "BaAu2", "space_group": "P6/mmm", "share_of_atoms": 0.5, "formation_energy_eV_per_atom": -0.816, "structure_is_from": "the Materials Project"}, {"formula": "BaGa2", "space_group": "P6/mmm", "share_of_atoms": 0.5, "formation_energy_eV_per_atom": -0.577, "structure_is_from": "the Materials Project"}], "energy_above_that_mixture_meV_per_atom": -42}, "structure": {"cell": {"a": 6.97}, "sites": [["Ba", "4a", 0.113, 0.113, 0.113], ["Au", "4a", 0.8362, 0.8362, 0.8362], ["Ga", "4a", 0.4122, 0.4122, 0.4122]], "relaxed_in": "r²SCAN", "before_relaxation": {"source": "a calculated one from the Materials Cloud three-dimensional crystals database, as copied in the data set Massive Atomic Diversity", "space_group": "P2_13", "cell": {"a": 6.905}, "sites": [["Ba", "4a", 0.1137, 0.1137, 0.1137], ["Au", "4a", 0.8345, 0.8345, 0.8345], ["Ga", "4a", 0.4127, 0.4127, 0.4127]]}}, "notes_on_the_results": {"notes": ["Another structure of this formula, one built by analogy with a form of CaAuGa, in space group Pnma, lies 101 meV per atom above the crystal.", "The relaxed crystal is itself among the listed phases, one from OQMD.", "No lower state came from starting with parallel spins.", "It has no gap, as the valence and conduction bands overlap, by at least 0.63 eV.", "With spin–orbit coupling it has no gap, as the valence and conduction bands overlap by at least 0.67 eV. Without it there is none, as they overlap by at least 0.63 eV. The two overlaps come from different k-points, so a change in them needn't all be the coupling's."]}, "run_times": {"relaxation_and_ground_state": ["Our DFT code, r²SCAN single point, 5 runs (12 atoms): from 15 s (5×5×5 k-mesh, light settings) to 77 s (250 k-points) on 4 vCPUs (Intel Xeon), summing to 4.2 min.", "Our DFT code, r²SCAN relaxation (12 atoms, 108 k-points, 4 steps): 15 s on 16 vCPUs (AMD EPYC).", "Our DFT code, r²SCAN single point with band energies, 2 runs (12 atoms, 128 k-points): 23 s (bands at 58 k-points) and 35 s (bands at 162 k-points) on 16 vCPUs.", "Our DFT code, r²SCAN single point with band energies, 2 runs (12 atoms, 128 k-points): 22 s (bands at 4 k-points) and 40 s (bands at 15 k-points) on 4 vCPUs (Intel Xeon).", "Our DFT code, r²SCAN single point with density of states (12 atoms, 54 k-points, 432-point k-mesh for the density of states): 33 s on 4 vCPUs (Intel Xeon).", "Our DFT code, r²SCAN+SOC single point with density of states (12 atoms, 54 k-points, 432-point k-mesh for the density of states): 2.4 min on 16 vCPUs (AMD EPYC).", "Our DFT code, r²SCAN+SOC single point with band energies, 2 runs (12 atoms, 54 k-points, bands at 12 k-points): 37 to 72 s each on 16 vCPUs.", "Together these used 1.8 vCPU-hours."]}}